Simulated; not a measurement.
{"formula": "BaTiO3", "space_group": "Pm-3m", "property": "core-level shift in X-ray photoemission", "of": {"line": "Ti 2p", "reference": "titanium, in space group 194"}, "method": {"name": "r²SCAN without spin–orbit coupling, with a core electron taken out of one atom in a supercell of 80 atoms, and the valence electrons relaxed (ΔSCF). Our own script subtracts the reference crystal's result", "program": "VASP 6.6.1, with our DFT code and pydefect 0.10.1 for a charged supercell's images", "known_error": "In our tests on 16 lines of oxides with a gap, 11 shifts were 0.4 to 1.5 eV above the measured ones, by 1.1 on average, and the others, which were Ti's and those of the narrow-gap Bi₂O₂Se, were up to 0.8 below them."}, "notes": ["The hole leaves the supercell charged. The screening part includes a correction of +0.34 eV for its periodic images, with the electrons' permittivity of 6.0 that our DFT code gives in r²SCAN.", "Counted from the valence band's top, as the known error's measurements of such crystals are too, a shift tells as much of that top as of the atom's charge. Counted from the Fermi level, as most spectra are, the line would lie higher by up to that top's real distance from the conduction band. The top is r²SCAN's, whose error differs between kinds of state, so a small shift between two crystals with unlike tops may be the functional's.", "A positive shift is a higher binding energy than the reference's. The initial-state part is from the level's depth in the ground state, and the screening part is positive where the hole is screened less well than in the reference. Satellites, vibrations and surfaces are left out.", "The level's depth is from the crystal's own cell, and the screening part from two runs of the supercell with the same settings, with the hole and without. There the hole's atom is a species of its own, and the others may have softer PAW files.", "The reference was calculated at its measured structure.", "The remaining notes are on the crystal's structure and ground state.", "A measured crystal that otherwise matches it is reported with a distortion to a lower symmetry, which the calculated one lacks.", "The crystal lies 9 meV per atom above another structure of this formula, a measured one (COD 9016624) in space group R3m.", "A real form can lie above another if it is made at high pressure or temperature. DFT can also misrank two forms, as r²SCAN puts rutile above anatase, and hcp Co above bcc.", "The gap in r²SCAN is typically 20 to 30% too narrow, by our tests."], "values": {"binding_energy_from_the_valence_band_top_eV": 455.47, "binding_energy_shift_eV": 1.67, "initial_state_part_eV": 0.12, "screening_part_eV": 1.55, "counted_from": "the valence band's top", "reference_counted_from": "the Fermi level"}, "structure": {"cell": {"a": 3.994}, "sites": [["Ba", "1a", 0, 0, 0], ["Ti", "1b", 0.5, 0.5, 0.5], ["O", "3c", 0, 0.5, 0.5]], "relaxed_in": "r²SCAN", "starting_structure": "a calculated one from the Materials Project"}, "ground_state": {"method": "r²SCAN", "program": "our DFT code", "energy_above_hull_meV_per_atom": 9, "magnetic_order": "none"}, "run_times": {"this_property": ["Our DFT code, r²SCAN DFPT permittivity and Born charges with their ground state (5 atoms, 250 k-points, 250-point k-mesh for the density and further k-points of its own for the field's response): 7 s on 4 vCPUs (AMD EPYC).", "pydefect, image-charge correction: 1 s on 4 vCPUs (AMD EPYC).", "Its runs, timed or not, include those on its reference."]}}